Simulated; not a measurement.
{"formula": "CeYC2Br2", "space_group": "Cm", "property": "electric field gradients and quadrupole couplings", "method": {"name": "r²SCAN+rVV10", "program": "dft", "known_error": "In our tests on 74 crystals, none a known magnet or with a U, 83 quadrupole couplings lay typically 10% from the measured ones, but small ones can be far off, and in four salts with nearly degenerate d orbitals Fe's Mössbauer splittings were mostly 1.6 to 3 times too large."}, "notes": ["The gradients are for atoms at rest. Vzz is the tensor's principal value of largest size. A coupling is the size of eQVzz/h, for the isotope's tabulated quadrupole moment Q (Stone, IAEA, INDC(NDS)-0833, 2021). A site's number counts its element's sites in the structure's order.", "Spin–orbit coupling is left out, which can move the gradients at and beside Ce. In our tests it moved some heavy elements' by next to nothing, and Bi's in Bi₂Se₃ by over half.", "The gradients are those of the magnetic state, whose order, uneven filling of the orbitals or slight distortion can give a site a gradient or an asymmetry that the structure's symmetry forbids. Where it makes a site's atoms differ, the largest is given. An NQR line leaves out the hyperfine field of that order, which would split it.", "The remaining notes are on the crystal's structure and ground state.", "r²SCAN leaves the 4f electron of trivalent Ce at the Fermi level, which can make an insulator a metal. A partly filled 4f shell has several states in r²SCAN, and a calculation can end in one that is up to 0.1 eV per atom above the lowest.", "Without a U, r²SCAN+rVV10 can turn an insulating oxide or halide with moments into a metal.", "r²SCAN+rVV10 can give a metal moments that are too large, or that the real one lacks, and can choose the wrong order."], "caution": "Some of these results are doubtful; see the notes after them.", "values": {"sites": {"Ce": {"Vzz_1e21_V_per_m2": null}, "Y": {"Vzz_1e21_V_per_m2": -5.59, "asymmetry": 0.29}, "C1": {"Vzz_1e21_V_per_m2": -4.69, "asymmetry": 0.08}, "C2": {"Vzz_1e21_V_per_m2": -4.67, "asymmetry": 0.02}, "Br1": {"Vzz_1e21_V_per_m2": 2.82, "asymmetry": 0.51, "Vzz_axis": "at 40° to its shortest bond (to Ce)", "isotope": "79Br", "quadrupole_coupling_size_MHz": 21.0, "highest_NQR_line_MHz": 11.0}, "Br2": {"Vzz_1e21_V_per_m2": 3.1, "asymmetry": 0.27, "Vzz_axis": "at 44° to its shortest bond (to Y)", "isotope": "79Br", "quadrupole_coupling_size_MHz": 23.1, "highest_NQR_line_MHz": 11.7}}}, "structure": {"cell": {"a": 7.148, "b": 3.834, "c": 9.932, "beta": 94.25}, "sites": [["Ce", "2a", 0, 0, 0], ["Y", "2a", 0.2915, 0, 0.2982], ["C", "2a", 0.5721, 0, 0.1926], ["C", "2a", 0.7221, 0, 0.1212], ["Br", "2a", 0.313, 0, 0.8016], ["Br", "2a", 0.9676, 0, 0.4845]], "relaxed_in": "r²SCAN+rVV10", "starting_structure": "a calculated one from the Open Quantum Materials Database"}, "ground_state": {"method": "r²SCAN+rVV10", "program": "dft", "energy_above_hull_meV_per_atom": 14, "magnetic_order": "ferromagnetic", "kind_of_order_is_decided_in_this_method": false}, "notes_on_the_results": {"notes": ["In 10²¹ V/m², Vzz comes out as −11.8 (asymmetry 0.20) at Ce. That isn't given as a value, since the f shell may be partly filled, and this calculation can't be relied on for which of its orbitals are filled.", "By Löwdin's projections, Br1's p orbital along the axis of Vzz holds 1.76 electrons, and the two across it 1.78 each on average; Br2's p orbital along the axis of Vzz holds 1.78 electrons, and the two across it 1.80 each on average. These counts move charge from anions to cations, so they compare only between sites with like neighbours, and to about 0.03 electron. In our tests an imbalance of under 0.2 electron followed the gradient poorly.", "At Y, C1 and C2, a coarser mesh of k-points may change the gradient by up to a quarter, or by 0.04 × 10²¹ V/m² where it is small.", "The remaining notes are on the crystal's structure and ground state.", "The crystal's relaxation moved far from the starting structure.", "The magnetic order is undecided, since the lowest states are too close to rank with confidence."]}, "run_times": {"this_property": ["r²SCAN+rVV10 single point with electric field gradients, 2 runs (6 atoms, spin-polarised): 5.1 min (1,600 k-points) and 7.9 min (3,240 k-points) on 16 vCPUs (Intel Xeon).", "r²SCAN+rVV10 single point (6 atoms, 960 k-points, spin-polarised): 2.4 min on 16 vCPUs (Intel Xeon).", "Together these used 4.1 vCPU-hours."]}}